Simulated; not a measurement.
{"formula": "Ti8MnSi2", "space_group": "Immm", "property": "plasma frequency and Fermi velocity", "method": {"name": "r²SCAN", "program": "The DFT code and BoltzTraP2 26.3.1", "known_error": "In our tests on 28 metals, its plasma frequencies missed the measured ones by 13% in the median and were mostly too high, most of all in the magnets Fe and FeSn, at 1.7 and 2.6 times the measured."}, "notes": ["BoltzTraP2 interpolated the bands from 748 irreducible k-points. The sums over the Fermi surface are at 300 K, without spin–orbit coupling. The plasma frequency is Drude's, unscreened. All electrons are taken to have one mean free path λ, which isn't calculated. Correlations that make electrons heavier are left out.", "These are the figures of the magnetic order that is given, and can change much with that order.", "The remaining notes are on the crystal's structure and ground state.", "r²SCAN can give a metal moments that are too large, or that the real one lacks, and can choose the wrong order."], "structure": {"cell": {"a": 4.47, "b": 5.93, "c": 12.89}, "sites": [["Ti", "4g", 0, 0.2609, 0], ["Ti", "4i", 0, 0, 0.1789], ["Ti", "8l", 0, 0.2355, 0.364], ["Mn", "2b", 0, 0.5, 0.5], ["Si", "4j", 0.5, 0, 0.3143]], "relaxed_in": "r²SCAN", "starting_structure": "a calculated one from the Alexandria database"}, "values": {"plasma_frequency_eV": 1.83, "rms_fermi_velocity_1e5_m_per_s": 1.72, "resistivity_times_mean_free_path_1e-16_ohm_m2": 28.4, "lowest_plasma_frequency_eV": 1.31, "highest_plasma_frequency_eV": 2.29, "resistivity_times_mean_free_path_along_best_axis_1e-16_ohm_m2": 19.6, "resistivity_times_mean_free_path_along_worst_axis_1e-16_ohm_m2": 46.5}, "ground_state": {"method": "r²SCAN", "program": "dft", "energy_above_hull_meV_per_atom": 79, "magnetic_order": "antiferromagnetic"}, "notes_on_the_results": {"notes": ["The plasma frequency is 2.29 eV along b, 1.75 along a and 1.31 along c, with a root mean square of 1.83. On their own k-mesh, these sums have 0.67 states per eV and atom at the Fermi level.", "The resistivity times λ is 19.6 × 10⁻¹⁶ Ω m² along b, 30.2 along a and 46.5 along c, with a harmonic mean of 28.4."]}, "run_times": {"this_property": ["r²SCAN single point with band energies, 8 runs (22 atoms, 270 k-points, spin-polarised): from 41 s (bands at 50 k-points) to 2.4 min (bands at 320 k-points) on 16 vCPUs (AMD EPYC), summing to 11 min.", "BoltzTraP2, band interpolation and Boltzmann transport, 4 runs (22 atoms): from 5 s (26 bands, 50 irreducible k-points) to 17 s (28 bands, 748 irreducible k-points) on 4 vCPUs (Intel Xeon), summing to 33 s.", "Together these used 3.1 vCPU-hours."]}}